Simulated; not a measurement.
{"formula": "MoO2(TeO3)", "space_group": "Cc", "property": "effective masses", "method": {"name": "r²SCAN without spin–orbit coupling or phonons, as the bare bands' conductivity masses, averaged over each edge's carriers at 300 K", "program": "The DFT code and BoltzTraP2 26.3.1", "known_error": "In our tests against HSE06 with spin–orbit coupling, r²SCAN's mean masses were 8% off for the electrons of 12 semiconductors and 13% off for the holes of nine, which were mostly too light."}, "notes": ["A carrier's mass is the harmonic mean over directions.", "The distance to the next band is the least at one k-point, among the states within 0.1 eV of the edge.", "Coordinates of k are in the reciprocal axes of the conventional cell.", "The remaining notes are on the crystal's structure and ground state.", "The gap in r²SCAN is typically 20 to 30% too narrow, by our tests."], "caution": "Some of these results are doubtful; see the notes after them.", "structure": {"cell": {"a": 8.548, "b": 6.624, "c": 7.639, "beta": 111.62}, "sites": [["Mo", "4a", 0, 0.0122, 0], ["Te", "4a", 0.021, 0.465, 0.3025], ["O", "4a", 0.0216, 0.2882, 0.1049], ["O", "4a", 0.2113, 0.036, 0.608], ["O", "4a", 0.2498, 0.4433, 0.4473], ["O", "4a", 0.4459, 0.2263, 0.941], ["O", "4a", 0.4844, 0.4226, 0.2736]], "relaxed_in": "r²SCAN", "starting_structure": "a calculated one from the Alexandria database"}, "values": {"electron_mass_mₑ": 2.7, "electron_masses_by_direction_mₑ": {"along c": 1.7, "along b": 2.0, "normal to the bc plane": 47}, "electron_density_of_states_mass_mₑ": 4.3, "effective_density_of_conduction_states_at_300_K_per_cm3": 2.2e+20, "conduction_bottom_at": "near k = (0.87, 0, 0)", "distance_to_the_next_conduction_band_eV": 0.27, "hole_mass_mₑ": 1.6, "hole_masses_by_direction_mₑ": {"along a": 1.1, "along b": 1.2, "normal to the ab plane": 6.3}, "hole_density_of_states_mass_mₑ": 2.2, "effective_density_of_valence_states_at_300_K_per_cm3": 8.4e+19, "valence_top_at": "Γ", "distance_to_the_next_valence_band_eV": 0.07}, "ground_state": {"method": "r²SCAN", "program": "dft", "energy_above_hull_meV_per_atom": 47, "magnetic_order": "none"}, "notes_on_the_results": {"notes": ["HSE06 puts the conduction bottom at zone-boundary point k = (1, 0, 0), so the electrons' masses may differ from these."]}, "run_times": {"this_property": ["r²SCAN single point with band energies, 5 runs (14 atoms, 48 k-points): from 5 s (bands at 86 k-points) to 23 s (bands at 166 k-points) on 16 vCPUs, summing to 74 s.", "r²SCAN single point with band energies (14 atoms, 48 k-points, bands at 2 k-points): 14 s on 4 vCPUs (Intel Xeon).", "BoltzTraP2, band interpolation and Boltzmann transport (14 atoms, 4 bands, 509 irreducible k-points): 9 s on 4 vCPUs (AMD EPYC).", "Together these used 21 vCPU-minutes."]}}